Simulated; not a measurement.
{"formula": "Ti7Cr6", "space_group": "C2/m", "property": "orbital make-up of the electronic states", "method": {"name": "r²SCAN, with Löwdin's projections of the states", "program": "our DFT code", "known_error": "In our tests on 61 crystals, our DFT code and VASP agreed within 0.05 eV on a centre and 1 point on a share nine times in ten, but another choice of orbitals often changes a share by 10 to 60% of itself, and typically moves a centre by 0.1 eV, or by 0.3 for an early metal's d and 0.7 for a metal's p."}, "notes": ["Our DFT code projects the states on free atoms' orbitals, made orthogonal by Löwdin's method, and our own script averages over energy, so counts and shares are approximate.", "A shell's centre is the mean energy of the middle 80% of its filled states, over all its element's atoms, and its marks are the means around their 10% and 90% points. Its count includes its share of the bonds, so a formally empty shell has one too.", "Energies are from the Fermi level, and states are counted down to −17 eV. A shell may have gaps between its marks, so its centre is a mean and needn't be a level. Weight in a distant band can pull a mark far out, and the centre too.", "Densities of states are of both spins, and are converged to about 5%, except beside narrow peaks and in dips. Those at the Fermi level are averaged over about 0.1 eV, so beside a steep edge they take in its tail.", "The rest of the states lies in shells that aren't named, such as most elements' outer s, or in no orbital, as between the atoms. Most metals' empty p shells aren't projected on, so their neighbours' counts and shares take in part of that weight.", "The remaining notes are on the crystal's structure and ground state.", "r²SCAN puts the magnetic metals Cr, Fe and Co too low in energy beside many of their compounds, so one that has been made can seem unstable, most of all where that element is among its competing phases.", "A non-collinear magnetic order, of which none was calculated, may be lower.", "r²SCAN can give a metal moments that are too large, or that the real one lacks, and can choose the wrong order."], "structure": {"cell": {"a": 8.281, "b": 5.192, "c": 9.76, "beta": 109.06}, "sites": [["Ti", "2a", 0, 0, 0], ["Ti", "4i", 0.1764, 0, 0.501], ["Ti", "4i", 0.3542, 0, 0.0546], ["Ti", "4i", 0.4513, 0, 0.3631], ["Cr", "4i", 0.0854, 0, 0.7703], ["Cr", "8j", 0.1644, 0.261, 0.2296]], "relaxed_in": "r²SCAN", "starting_structure": "a calculated one from the Open Quantum Materials Database"}, "values": {"filled_shells": {"Ti 3d": {"electrons_per_atom": 2.9, "centre_eV": -1.2, "lower_mark_eV": -2.9, "upper_mark_eV": -0.3}, "Cr 3d": {"electrons_per_atom": 5.2, "centre_eV": -1.86, "lower_mark_eV": -3.1, "upper_mark_eV": -0.6}}, "states_at_the_fermi_level_per_eV_per_atom": 0.82, "mean_states_per_eV_per_atom_in_ranges_from_the_fermi_level": {"−1.5 to 0 eV": 1.38, "−0.3 to 0 eV": 1.03, "0 to 0.3 eV": 0.97, "0 to 1.5 eV": 1.05}, "shares_at_the_fermi_level_percent": {"Ti 3d": 56, "Cr 3d": 30, "the rest": 13}, "states_at_the_fermi_level_per_eV_per_atom_of_its_element": {"Ti 3d": 0.85, "Cr 3d": 0.54}}, "ground_state": {"method": "r²SCAN", "program": "our DFT code", "energy_above_hull_meV_per_atom": 153, "magnetic_order": "antiferromagnetic"}, "notes_on_the_results": {"notes": ["Within 1.5 eV of the Fermi level the density of states, per eV and atom and averaged over about 0.1 eV, is highest (1.88) at −0.75 eV. Within 1.5 eV of the Fermi level it is lowest (0.78) at +0.85 eV.", "The remaining notes are on the crystal's structure and ground state.", "The crystal's relaxation began in space group R-3m with 13 atoms in the primitive cell, and didn't keep that symmetry."]}, "run_times": {"this_property": ["Our DFT code, r²SCAN single point with density of states (26 atoms, 192 k-points, 900-point k-mesh for the density of states, spin-polarised): 4.6 min on 16 vCPUs (Intel Xeon)."]}}